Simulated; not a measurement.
{"formula": "K2Nd2US6", "space_group": "C2/m", "property": "magnetic ground state among collinear orders", "method": {"name": "r²SCAN+rVV10", "program": "our DFT code", "known_error": "On compounds of Ce, Yb and the actinides in our tests, it told rightly whether a magnet has a net moment or is an antiferromagnet in 29 of 41, and gave moments to 30 of 43 that have no magnetic order. Its competing phases and elements may have used any of our builds. Put on one zero, their energies agreed within 0.13 meV per atom in nine of ten, but about one magnetic run in fifty ended in another state."}, "notes": ["The moments are spins alone, and a site's is that within a sphere whose radius is about 0.4 of its atom's shortest bond.", "The values with spin–orbit coupling rest on a further run, with no atom moved and the spins started along c. All the others leave it out. That run, and the one without it on the same k-points, are VASP's in r²SCAN, since our DFT code can't add it with our PAW files that hold 4f electrons in the core. VASP's hold them there too. A small change in an actinide's spin doesn't show that the coupling matters little.", "Nd is calculated as trivalent, with its 4f electrons held in the core, so their moment and levels are left out. Its PAW file is pslibrary's, regenerated with an added f projector that was set by agreement with VASP.", "A partly filled 5f shell has several states in r²SCAN, and a calculation can end in one that is up to 0.1 eV per atom above the lowest, with another gap and another ranking of the magnetic orders.", "The moments on uranium are the spins alone, without the orbital moment, which opposes the spin and is usually as large or larger. The real moments on uranium, and their order, may be quite different, or they may vanish.", "The fillings of the 5f orbitals in these states weren't compared, so some of the difference between them may not be a coupling of the spins.", "r²SCAN puts the filled 5f levels of uranium too high and the empty ones too low, so the real gap may be much wider than r²SCAN's.", "With spin–orbit coupling a gap in r²SCAN+rVV10 is usually too narrow, so it needn't be nearer the real one than the gap without.", "The ground state's values with spin–orbit coupling are our DFT code's without it, plus the changes that VASP finds in r²SCAN, since our DFT code can't add it with our PAW files that hold 4f electrons in the core."], "caution": "Some of these results are doubtful; see the notes after them.", "values": {"magnetic_order_without_4f_moments": "antiferromagnetic", "kind_of_order_is_decided_in_this_method": true, "net_moment_without_4f_moments_μB_per_formula_unit": 0.0, "site_moments_without_4f_moments_μB": {"U": [1.9, -1.9]}, "with_spin_orbit": {"sizes_of_spin_moments_without_4f_moments_μB": {"U": 1.8}}, "without_it_on_the_same_k_points": {"sizes_of_spin_moments_without_4f_moments_μB": {"U": 1.9}}, "list_of_orders": [{"order": "the ground state's order (spins opposed in half of the U–U pairs at 7.11 Å, all at 7.14 Å and none at 7.75 Å)", "energy_meV_per_magnetic_atom": -52}, {"order": "spins opposed in half of the U–U pairs at 7.11 Å, all at 7.14 Å and all at 7.75 Å", "energy_meV_per_magnetic_atom": -52}, {"order": "spins opposed in all of the U–U pairs at 7.11 Å, none at 7.14 Å and none at 7.75 Å", "energy_meV_per_magnetic_atom": 0.0}, {"order": "parallel spins", "energy_meV_per_magnetic_atom": 0}]}, "structure": {"cell": {"a": 7.15, "b": 12.337, "c": 7.728, "beta": 108.18}, "sites": [["K", "4g", 0, 0.1698, 0], ["Nd", "4h", 0, 0.334, 0.5], ["U", "2c", 0, 0, 0.5], ["S", "4i", 0.2485, 0, 0.2981], ["S", "8j", 0.2276, 0.1623, 0.7026]], "relaxed_in": "r²SCAN+rVV10", "starting_structure": "a calculated one from the Alexandria database"}, "ground_state": {"method": "r²SCAN+rVV10", "program": "our DFT code", "energy_above_hull_meV_per_atom": 42}, "notes_on_the_results": {"notes": ["By their coarse meshes of k-points, the list's energies can be several meV off.", "Spins are opposed in half of the U–U pairs at 7.13 Å and in all at 7.15 Å. The spins form alternating (110) layers, 6.0 Å apart. With its spins parallel, the net moment is 2.00 μB per formula unit, which counts the spin outside the spheres too.", "This is the lowest state found from seven collinear starts. The list's distances and energies, per U, are from rougher runs with fewer k-points, on the structure relaxed from parallel spins. With the two compared states relaxed and with the full k-points, this state lies 56 meV per U below parallel spins. The list leaves out further states, from 0.0 up.", "In its magnetic order, a distortion strains the crystal by up to 0.2%, which is averaged out in the structure that is given.", "The ground state's band edges weren't searched for again with spin–orbit coupling, so its gap with that may be too wide."]}}